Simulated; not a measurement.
{"formula": "Ge4Te9", "space_group": "Pca2_1", "property": "spin–orbit splittings at the band edges", "method": {"name": "r²SCAN with spin–orbit coupling", "program": "dft", "known_error": "In our tests on 11 semiconductors with no atom heavier than tellurium, r²SCAN's split-off energies were typically 5% under the measured ones (in Carrier and Wei, arXiv:cond-mat/0403409), while its gaps are usually too narrow, and its spin splittings have had only one test against measurement (Sakano et al., arXiv:1205.3005)."}, "notes": ["The bands, and so the gap, were made self-consistent with spin–orbit coupling, with no atom moved.", "The ground state's gap with the coupling is from another run, whose band edges were sought in another way.", "Coordinates of k are in the reciprocal axes of the conventional cell.", "The remaining notes are on the crystal's structure and ground state.", "Without spin–orbit coupling, a narrow gap in r²SCAN+rVV10 of a compound of Sb, Te, Hg or Tl can be too wide as well as too narrow."], "structure": {"cell": {"a": 19.344, "b": 7.645, "c": 12.59}, "sites": [["Ge", "4a", 0.0433, 0.1729, -0.0039], ["Ge", "4a", 0.1449, 0.6831, 0.5], ["Ge", "4a", 0.1677, 0.809, 0.0788], ["Ge", "4a", 0.2274, 0.3057, 0.0571], ["Te", "4a", 0.012, 0.3354, 0.1727], ["Te", "4a", 0.041, 0.8341, 0.0175], ["Te", "4a", 0.0531, 0.7675, 0.3571], ["Te", "4a", 0.1121, 0.8465, 0.674], ["Te", "4a", 0.1485, 0.2935, 0.8908], ["Te", "4a", 0.1413, 0.3435, 0.5265], ["Te", "4a", 0.1751, 0.5269, 0.1933], ["Te", "4a", 0.2165, 0.0565, 0.1977], ["Te", "4a", 0.2396, 0.7687, 0.9091]], "relaxed_in": "r²SCAN+rVV10", "starting_structure": "a guess, made by putting other elements into another crystal's structure, and relaxing or resizing it with learned potentials"}, "values": {"r²SCAN_gap_without_the_coupling_eV": 0.74, "r²SCAN_gap_with_the_coupling_eV": 0.62, "valence_top_at": "near k = (0, 0.04, 0)", "conduction_bottom_at": "near k = (0, 0.12, 0)", "valence_spin_splitting_meV": 26, "valence_spin_splitting_coefficient_α_eV_Å": 0.41, "conduction_spin_splitting_meV": 86, "conduction_spin_splitting_coefficient_α_eV_Å": 0.49}, "ground_state": {"method": "r²SCAN+rVV10", "program": "dft", "energy_above_hull_meV_per_atom": 24, "magnetic_order": "none"}, "notes_on_the_results": {"notes": ["Without the coupling, neither edge is a threefold level that lies clear of the other bands, so no split-off energy is given.", "Spins at the valence edge: the band's two branches lie 26 meV apart. The edge lies 0.034 Å⁻¹ from Γ, where time reversal makes them meet, and 11 meV higher than the band there. Near Γ they part by 2αk, with a linear coefficient α of 0.41 eV Å along [0 1 0] and next to nothing across it. The spins keep mostly to one axis, along [1 0 0]. Their component along it makes up 100% of their squared length, with each direction of k weighted by its splitting squared. Rashba's pattern makes up 51% of the spins' squared length, with the same weights.", "Spins at the conduction edge: the band's two branches lie 86 meV apart. The edge lies 0.103 Å⁻¹ from Γ, where time reversal makes them meet, and 25 meV lower than the band there. Near Γ they part by 2αk, with a linear coefficient α of 0.49 eV Å across [0 0 1] and next to nothing along it. The spins circle round the point at right angles to k, in Rashba's pattern. Their component along any one axis makes up at most 53% of their squared length, with each direction of k weighted by its splitting squared. Rashba's pattern makes up 100% of the spins' squared length, with the same weights."]}, "run_times": {"this_property": ["r²SCAN single point (52 atoms, 6 k-points): 2.9 min on 4 vCPUs (Intel Xeon).", "r²SCAN single point (52 atoms, 24 k-points): 54 s on 16 vCPUs (AMD EPYC).", "r²SCAN single point with band energies, 2 runs (52 atoms, 12 k-points): 50 s (bands at 4 k-points) and 2.5 min (bands at 39 k-points) on 16 vCPUs (Intel Xeon).", "r²SCAN+SOC single point with band energies (52 atoms, 12 k-points, with a search for the band edges over many further k-points): 47 min on 16 vCPUs (Intel Xeon).", "Together these used 14 vCPU-hours."]}}